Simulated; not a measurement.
{"formula": "CaPtP", "space_group": "P2_13", "property": "plasma frequency and Fermi velocity", "method": {"name": "r²SCAN", "program": "The DFT code and BoltzTraP2 26.3.1", "known_error": "In our tests on 28 metals, its plasma frequencies missed the measured ones by 13% in the median and were mostly too high, most of all in the magnets Fe and FeSn, at 1.7 and 2.6 times the measured."}, "notes": ["BoltzTraP2 interpolated the bands from 352 irreducible k-points. The sums over the Fermi surface are at 300 K, without spin–orbit coupling. The plasma frequency is Drude's, unscreened. All electrons are taken to have one mean free path λ, which isn't calculated. Correlations that make electrons heavier are left out."], "caution": "Some of these results are doubtful; see the notes after them.", "values": {"plasma_frequency_eV": 1.26, "rms_fermi_velocity_1e5_m_per_s": 2.65, "resistivity_times_mean_free_path_1e-16_ohm_m2": 90.9}, "structure": {"cell": {"a": 6.227}, "sites": [["Ca", "4a", 0.0924, 0.0924, 0.0924], ["Pt", "4a", 0.4177, 0.4177, 0.4177], ["P", "4a", 0.8132, 0.8132, 0.8132]], "relaxed_in": "r²SCAN", "starting_structure": "a calculated one from the Alexandria database"}, "ground_state": {"method": "r²SCAN", "program": "dft", "energy_above_hull_meV_per_atom": 39, "magnetic_order": "none"}, "notes_on_the_results": {"notes": ["On their own k-mesh, these sums have 0.17 states per eV and atom at the Fermi level.", "In this method it has few carriers, whose number rests on a slight overlap of the bands, so these figures are only rough.", "The remaining notes are on the crystal's structure and ground state.", "The crystal lies 39 meV per atom above another structure of this formula, one from the Materials Project in space group Pmc2_1."]}, "run_times": {"this_property": ["r²SCAN single point with band energies (12 atoms, 250 k-points, bands at 35 k-points): 26 s on 4 vCPUs (Intel Xeon).", "r²SCAN single point with band energies, 6 runs (12 atoms, 250 k-points): from 22 s (bands at 320 k-points) to 42 s (bands at 352 k-points) on 16 vCPUs (Intel Xeon), summing to 3.1 min.", "BoltzTraP2, band interpolation and Boltzmann transport, 4 runs (12 atoms, 8 bands): from 4 s (35 irreducible k-points) to 6 s (352 irreducible k-points) on 4 vCPUs (AMD EPYC), summing to 20 s.", "Together these used 53 vCPU-minutes."]}}